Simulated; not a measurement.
{"formula": "Pd4Cu3As2", "space_group": "P-3m1", "property": "relaxed structure and formation energy", "method": {"name": "r²SCAN", "program": "dft", "known_error": "On compounds other than oxides and halides in our tests, it missed measured formation enthalpies by 0.06 eV per atom and volumes by 1.6% on average. Its competing phases and elements may have used any of our builds. Put on one zero, their energies agreed within 0.13 meV per atom in nine of ten, but about one magnetic run in fifty ended in another state."}, "notes": ["A learned potential took the relaxation's first steps, and DFT finished it. No distortion of lower symmetry was looked for, except any that an order of spins or orbitals brings, so the crystal may be unstable against one.", "The hull is built from a list of measured and predicted phases of these elements, in the same method. Most of those were relaxed by a learned potential and then loosely by DFT, which in a few left the potential's cell as it was.", "In our tests the cohesive energies of 22 transition metals missed by 0.4 eV per atom on average, and a compound carries its elements' errors in proportion.", "The states at the Fermi level are averaged over about 0.1 eV.", "A label such as Pd1 counts that element's sites, in the structure's order.", "The formation energy is relative to fcc Pd (ferromagnetic in r²SCAN, unlike the real metal; the moments lower that metal by about 10 meV per Pd atom), fcc Cu and black As (not its usual form).", "Our list of phases has no other structure of this formula, so none was compared."], "values": {"formation_energy_eV_per_atom": -0.173, "energy_above_hull_meV_per_atom": 76, "cohesive_energy_eV_per_atom": 3.93, "band_gap_eV": 0.0, "states_at_fermi_level_per_eV_per_atom": 0.31, "unenhanced_sommerfeld_coefficient_mJ_per_K2_per_mol_of_atoms": 0.74, "density_g_per_cm3": 10.03, "volume_Å3_per_atom": 14.1, "magnetic_order": "none", "dimensions_of_bonding": 3, "is_polar": false, "nearest_neighbours_Å": {"Cu–Cu": 2.45, "Cu–As": 2.5, "Pd–As": 2.53, "Pd–Cu": 2.66}, "neighbours": {"Pd1": "3 As at 2.64 Å, 7 Cu (1 at 2.71, 3 at 2.75 and 3 at 2.86 Å) and 4 Pd (1 at 2.75 and 3 at 2.96 Å)", "Pd2": "4 As (3 at 2.53 and 1 at 2.75 Å), 4 Cu (3 at 2.66 and 1 at 2.93 Å) and 3 Pd at 2.96 Å [PdAs₄ tetrahedron, angles 105 to 114°]", "Cu1": "8 Pd (6 at 2.66 and 2 at 2.71 Å) and 6 As at 2.98 Å", "Cu2": "3 Cu at 2.45 Å, 1 As at 2.50 Å and 7 Pd (3 at 2.75, 3 at 2.86 and 1 at 2.93 Å) [3 more As at 3.34 Å]", "As": "4 Cu (1 at 2.50 and 3 at 2.98 Å) and 7 Pd (3 at 2.53, 3 at 2.64 and 1 at 2.75 Å)"}, "lowest_mixture_of_other_formulas": [{"formula": "Pd7As3", "space_group": "R-3", "share_of_atoms": 0.606, "formation_energy_eV_per_atom": -0.376, "structure_is_by_analogy": true}, {"formula": "Cu", "share_of_atoms": 0.333}, {"formula": "PdAs2", "space_group": "Pa-3", "share_of_atoms": 0.061, "formation_energy_eV_per_atom": -0.345, "structure_is_from": "the Materials Project"}], "energy_above_that_mixture_meV_per_atom": 76}, "structure": {"cell": {"a": 4.234, "c": 8.172}, "sites": [["Pd", "2c", 0, 0, 0.3316], ["Pd", "2d", "1/3", "2/3", 0.128], ["Cu", "1a", 0, 0, 0], ["Cu", "2d", "1/3", "2/3", 0.4863], ["As", "2d", "1/3", "2/3", 0.7916]], "relaxed_in": "r²SCAN", "before_relaxation": {"source": "a calculated one from the Alexandria database", "space_group": "C2/m", "cell": {"a": 7.397, "b": 4.309, "c": 8.209, "beta": 90.64}, "sites": [["Pd", "4i", 0.0006, 0, 0.6688], ["Pd", "4i", 0.3349, 0, 0.8764], ["Cu", "2a", 0, 0, 0], ["Cu", "4i", 0.3329, 0, 0.5187], ["As", "4i", 0.3322, 0, 0.2116]]}}, "notes_on_the_results": {"notes": ["The crystal's relaxation began in space group C2/m with 9 atoms in the primitive cell, and ended within 0.03 Å of the higher symmetry of space group P-3m1.", "Through its 3 As, Pd1 shares a face with 1 Cu, edges with 3 Pd, and corners with 12 Pd (Pd–As–Pd 106 to 173°) and 9 Cu. Through its 4 As, Pd2 shares faces with 3 Cu, edges with 6 Pd, and corners with 12 Pd (Pd–As–Pd 112 to 173°) and 7 Cu. Through its 6 As, Cu1 shares faces with 8 Pd, edges with 6 Cu, and corners with 18 Pd and 6 Cu (Cu–As–Cu 125°). Through its 1 As, Cu2 shares corners with 7 Pd and 3 Cu (Cu–As–Cu 125°).", "No lower state came from starting with parallel spins."]}, "run_times": {"relaxation_and_ground_state": ["The learned potential PET-MAD, first guess at the structure, which DFT may not use (9 atoms): 11 s on 4 vCPUs (Intel Xeon).", "r²SCAN single point, 2 runs (9 atoms): 14 s (288 k-points, light settings) and 17 s (96 k-points, spin-polarised) on 4 vCPUs.", "r²SCAN single point, 2 runs (9 atoms, 288 k-points, spin-polarised, light settings): 9 to 26 s each on 16 vCPUs.", "r²SCAN relaxation, 2 runs (9 atoms): 16 s (324 k-points, 8 steps) and 22 s (720 k-points, 4 steps) on 16 vCPUs (AMD EPYC).", "r²SCAN single point with band energies (9 atoms, 324 k-points, bands at 435 k-points): 15 s on 16 vCPUs (AMD EPYC).", "Together these used 26 vCPU-minutes."]}}